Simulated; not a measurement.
{"formula": "V4O3F9", "space_group": "P1", "property": "effective masses", "method": {"name": "r²SCAN+U without spin–orbit coupling or phonons, as the bare bands' conductivity masses, averaged over each edge's carriers at 300 K", "program": "The DFT code and BoltzTraP2 26.3.1"}, "notes": ["A carrier's mass is the harmonic mean over directions.", "The distance to the next band is the least at one k-point, among the states within 0.1 eV of the edge.", "A density-of-states mass is that of one band with both spins which would hold as many carriers.", "The moments are held in their order, which a real crystal may have lost at 300 K. Another order, even of nearly the same energy, can halve or double a heavy mass.", "Values are capped at 50 mₑ. A heavier mass is only rough, and the interpolation's noise can make it far too light.", "These masses can depend strongly on the U, and with the same U two codes differed by a quarter in one of our tests. Real carriers in such a crystal may hop as small polarons, which are left out.", "Coordinates of k are in the reciprocal axes of the conventional cell.", "The remaining notes are on the crystal's structure and ground state.", "In our tests on five chlorides and bromides, the gap in r²SCAN with a U was up to 1.5 eV too narrow. We have tested no fluoride, whose gap may be several eV too narrow.", "r²SCAN+U can choose the wrong magnetic order, or give one to a crystal that really has none."], "caution": "Some of these results are doubtful; see the notes after them.", "values": {"electron_mass_mₑ": 11, "electron_masses_by_direction_mₑ": {"at 3° from [1−10]": 4.7, "along [110]": 21, "normal to the ab plane": "over 50"}, "electron_density_of_states_mass_mₑ": 6.9, "effective_density_of_conduction_states_at_300_K_per_cm3": 4.6e+20, "conduction_bottom_at": "Γ", "distance_to_the_next_conduction_band_of_its_spin_eV": 0.36, "distance_to_the_conduction_bottom_of_the_other_spin_eV": 0.58, "hole_mass_mₑ": 11, "hole_masses_by_direction_mₑ": {"at 4° from b": 4.7, "at 3° from a": 20, "normal to the ab plane": "over 50"}, "hole_density_of_states_mass_mₑ": 13, "effective_density_of_valence_states_at_300_K_per_cm3": 1.1e+21, "valence_top_at": "near k = (0.37, −0.42, 0.42)", "distance_to_the_next_valence_band_of_its_spin_eV": 0.02, "distance_to_the_valence_top_of_the_other_spin_eV": 0.31}, "structure": {"cell": {"a": 5.115, "b": 5.317, "c": 7.39, "alpha": 87.13, "beta": 90.01, "gamma": 89.45}, "sites": [["V", "1a", 0, 0, 0], ["V", "1a", 0.0434, 0.0323, 0.5079], ["V", "1a", 0.4818, 0.5268, 0.9934], ["V", "1a", 0.533, 0.5427, 0.4918], ["O", "1a", 0.287, 0.2095, 0.5479], ["O", "1a", 0.2993, 0.7811, 0.9588], ["O", "1a", 0.7085, 0.7889, 0.4554], ["F", "1a", 0.1018, 0.9979, 0.2517], ["F", "1a", 0.2, 0.2961, 0.9459], ["F", "1a", 0.2072, 0.7058, 0.5546], ["F", "1a", 0.3984, 0.4959, 0.2513], ["F", "1a", 0.6082, 0.4916, 0.7488], ["F", "1a", 0.6941, 0.2132, 0.0474], ["F", "1a", 0.7908, 0.2904, 0.4422], ["F", "1a", 0.7999, 0.6994, 0.0511], ["F", "1a", 0.8938, 0.0005, 0.7493]], "relaxed_in": "r²SCAN+U (U = 1 eV on V)", "starting_structure": "a calculated one from the Alexandria database"}, "ground_state": {"method": "r²SCAN+U", "program": "dft", "energy_above_hull_meV_per_atom": 18, "magnetic_order": "ferrimagnetic", "kind_of_order_is_decided_in_this_method": false}, "notes_on_the_results": {"notes": ["Electrons, whose edge lies at Γ: 4.69 mₑ at 3° from [1−10], 21.0 along [110] and 120 normal to the ab plane, with a harmonic mean of 11.1. Their density-of-states mass, that of one band with both spins which would hold as many carriers as all their valleys do, is 6.93 mₑ. At the edge's own wavevector, the next band of its spin lies 0.47 eV higher. Among the states within 0.1 eV of the edge, that vertical distance falls to about 0.36 eV. The other spin's edge lies about 0.58 eV higher.", "Holes, whose edge lies at a point near k = (0.37, −0.42, 0.42): 4.73 mₑ at 4° from b, 19.8 at 3° from a and 340 normal to the ab plane, with a harmonic mean of 11.3. Their density-of-states mass, that of one band with both spins which would hold as many carriers as all their valleys do, is 12.6 mₑ. At the edge's own wavevector, the next band of its spin lies 0.12 eV lower. Among the states within 0.1 eV of the edge, that vertical distance falls to about 0.02 eV. The other spin's edge lies about 0.31 eV lower.", "HSE06 puts the valence top at zone-boundary point k = (0, 0.5, 0), so the holes' masses may differ from these.", "The gap of these bands, 1.43 eV, is well under HSE06's, 2.91, but HSE06 can overstate the gaps of such compounds, so either may be the nearer.", "The remaining notes are on the crystal's structure and ground state.", "Another structure of this formula, one from the Materials Project in space group P1 too but with its atoms arranged differently, lies 17 meV per atom below the crystal.", "The magnetic order is undecided, since the lowest states are too close to rank with confidence."], "on_the_method": {"known_error": "We have no test on magnets or on bands as narrow as its electrons' and holes', whose masses depend strongly on the functional and the U, and whose real carriers often hop as small polarons."}}, "run_times": {"this_property": ["r²SCAN+U single point with band energies, 6 runs (16 atoms, 192 k-points, spin-polarised): from 45 s (bands at 1 k-point) to 1.9 min (bands at 320 k-points) on 16 vCPUs (Intel Xeon), summing to 7.9 min.", "BoltzTraP2, band interpolation and Boltzmann transport (16 atoms, 7 bands, 606 irreducible k-points): 15 s on 4 vCPUs (AMD EPYC).", "Together these used 2.1 vCPU-hours."]}}